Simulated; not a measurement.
{"fragment": "Rh(cyclo[CCHCHCHCH])", "formula": "RhC5H4", "covered_by": "AlCl*, 5 in the cell, or 4.9 a nm²", "face": "RhAl(110)", "about": "Part of a network of reactions for the thermal atomic layer deposition of RhAl on itself. The slab was cut from the crystal at rev-vdW-DF2's lattice (a = 2.990 Å), and is 6.4 Å thick, with its lowest 50% of atoms held and Al and Rh outermost. In rev-vdW-DF2 it had the lowest surface energy of 8 endings of 5 low-index faces that aren't polar, each in its smallest cell, at chemical potentials midway between those of the film's equilibria with its two neighbouring solids. In rev-vdW-DF2's tests of this slab with Cl, CO and an adatom, a finer k-mesh than the energies' moved an energy of adsorption by up to 0.04 eV (2.3%), a wider cell (where the site was the same) by 0.009 eV (0.5%), and more held layers by 0.06 eV (3.7%), where the percentages are of those energies' mean size.", "method": "Plane-wave PAW DFT in our DFT code. rev-vdW-DF2 made the structures and vibrations, from starts that learned potentials proposed, and r²SCAN+rVV10, optB88-vdW and RPBE are single points on those structures. optB88-vdW is close kin to rev-vdW-DF2, so their agreement shows little. RPBE has no dispersion, so it binds large fragments too weakly, to the slab and to each other. A star marks what is adsorbed. Energies are electronic, with no zero-point energy unless they say so. PET-MAD ran with D3 dispersion. The slab is Al32Rh32, with its lowest 32 atoms held, in a cell of 1.01 nm² by 25 Å, with a dipole correction. Its k-mesh is 2×2 shifted for structures and 3×3 for energies, which are extrapolated from a Gaussian smearing of 0.2 eV. Each energy had a search for lower electronic states. rev-vdW-DF2's also tested for a magnet, and the other methods have spin only where it found one. In a bond or a structure the slab's atoms are marked (s) and the layer's (l), and z is from the slab's highest atom under the layer alone. Atoms count as bonded within 1.22 times the sum of their covalent radii plus 0.1 Å, and hollows of different stacking aren't told apart. Wavenumbers are with the slab held still, so by the reduced mass the stretch of a bond to one of its atoms is too low, by up to about half where that atom is much the lighter. The layer is held still too, so the stretch of a heavy atom's bond to one of its light atoms can be several times too low. The layer's copies are spectators, and whatever the equation names is added to them. Every structure has that same count, which stay whole on the slab but are arranged anew, and its energy is taken against the layer alone, as its own search arranged it, which needn't be the lowest way. What is added can squeeze the spectators into the rest of a small cell, which can cost more than on a wide face at this coverage. Only a metal atom that is added, bare or in a complex, may bond to spectators, and not if one of its ligands is their like. Any other bond to one counts as another species, and so as another step. Whether such a layer would form, or last at a process's temperature, isn't tested here.", "the_layer_alone_in_rev-vdW-DF2": {"copies_by_their_bonds": {"Al to 2 Al and 2 Rh": 5}, "contacts_of_bonding_length_between_copies": {"Al–Cl": 1, "Al–Al": 1}}, "known_errors": ["Against 9 binding energies of H, O and small molecules on Ru, Rh and Ir, derived from measurements, the mean absolute error was 0.33 eV (29% of the mean size) in rev-vdW-DF2, 0.49 (43%) in r²SCAN+rVV10, 0.33 (29%) in optB88-vdW and 0.29 (25%) in RPBE. In rev-vdW-DF2, all of them were too strong. RPBE's error is mostly that of NH₃ and two alkanes, which it binds too weakly or not at all. In rev-vdW-DF2, 7 differences between them of over 0.2 eV (0.61 on average) were 25% off, and 100% had the right sign. So rev-vdW-DF2 missed our pass mark (0.2 eV and 25%, with differences under 50% off and 85% right in sign). Trends between faces are barely tested. No measured case had a halogen, a precursor or a large ligand, or was on Mo or a compound.", "In all 26 whole reactions that were checked against tabulated enthalpies (of metal halides, carbonyls and RuO₄), all four methods put the way from the gaseous precursor to the film too far uphill, by a mean 1.6 to 1.9 eV a molecule (47% to 57% of the mean size). Their spread doesn't show this error, and how it's shared among the steps is unknown.", "That check is of clean faces. Among spectators only two values were checked, water's binding among O on Ru and CO's barrier to burning among O on Rh (with 0.44 of a layer, against the measured 0.5), and the mean absolute error was 0.18 eV (20% of the mean size) in rev-vdW-DF2, 0.33 (37%) in r²SCAN+rVV10, 0.18 (21%) in optB88-vdW and 0.27 (30%) in RPBE. These are too few for a pass.", "A lower arrangement may exist. A fragment that is no step's reactant has seldom had such a start.", "Of 161 random states and tops on covered faces, a search twice as long from another seed found one lower by over 0.1 eV for 29 (18%), by 1.12 eV at most, and only a higher one for 25. It found one for 1 of the 2 that had none.", "In 14 random cases with no spin in the narrower cells, VASP's r²SCAN+rVV10 gave the saddles' heights over their two ends within 0.008 eV of this program's on average (1.0% of their mean size), and 0.04 eV at worst."], "search": "The learned potential PET-MAD relaxed 72 starts, and then 32 changes to the lowest. Some were set aside, as it bonded to a spectator (30 starts); a spectator broke up (6 starts). Another learned potential relaxed the lowest again. DFT relaxed 4 of the proposed structures.", "reaction": "Rh(solid) + 5 CH4(g) → Rh(cyclo[CCHCHCHCH])* + 8 H2(g)", "its_energy_eV": {"covered": {"rev-vdW-DF2": 4.86, "r²SCAN+rVV10": 5.37, "optB88-vdW": 4.91, "RPBE": 6.6, "range": "1.74 eV, 32% of their mean size (0.51 eV without RPBE)", "signs": "agree"}, "clean": {"rev-vdW-DF2": 6.27, "r²SCAN+rVV10": 6.92, "optB88-vdW": 6.28, "RPBE": 7.5}}, "rise_from_the_clean_face_eV": {"rev-vdW-DF2": -1.41, "r²SCAN+rVV10": -1.55, "optB88-vdW": -1.37, "RPBE": -0.91, "range": "0.64 eV, 49% of their mean size (0.18 eV without RPBE)", "signs": "agree"}, "in_rev-vdW-DF2": {"bonded": "Rh to 2 Al and 2 Rh; C to 1 Rh; Rh to a spectator's Al (×2)", "bonded_on_the_clean_face": "Rh to 2 Al and 2 Rh; C to 1 Rh", "bonds_to_the_slab_Å": {"Rh1–Al(s)": [2.55, 2.57], "Rh1–Rh(s)": [2.91, 2.96], "C2–Rh(s)": [2.07]}, "own_bonds_Å": {"Rh1–C2": 2.23, "Rh1–C3": 2.3, "C2–C3": 1.46, "Rh1–C5": 2.32, "C3–C5": 1.42, "Rh1–C7": 2.32, "C5–C7": 1.44, "Rh1–C9": 2.3, "C2–C9": 1.46, "C7–C9": 1.42}, "bader_charge_e": -1.87, "bader_charges_e": {"Rh1": -1.53, "C2": -0.24, "C3": -0.09, "C5": -0.09, "C7": -0.09, "C9": -0.09}, "work_function_eV": {"the_layer_alone": 5.34, "with_it": 4.52}, "wavenumbers_cm-1": "94 127 147 150 171 225 276 285 366 557 590 761 785 805 818 843 881 983 1014 1034 1090 1135 1242 1296 1364 1379 3096 3133 3143 3150", "to_the_nearest_spectators_Å": ["Rh1–Al(l) 2.40", "Rh1–Al(l) 2.45", "H4–Al(l) 2.71"], "structure_Å": "Rh1 0.00 0.00 1.89; C2 -1.78 1.35 1.98; C3 -2.11 0.18 2.78; H4 -2.90 -0.52 2.55; C5 -1.21 0.08 3.87; H6 -1.20 -0.70 4.63; C7 -0.34 1.23 3.83; H8 0.43 1.47 4.55; C9 -0.72 2.03 2.71; H10 -0.26 2.98 2.43; Al(s) 0.80 1.31 -0.15; Al(s) -1.04 -1.27 -0.09; Rh(s) -1.81 1.24 -0.09; Rh(s) 1.68 -1.25 -0.13; Al(l) 2.40 0.21 1.85; Al(l) 0.67 -2.35 1.92; Al(l) -4.41 -2.62 1.76"}, "doubts": ["Some of these results are doubtful; see the notes after them."], "notes_on_the_results": {"doubts": ["In rev-vdW-DF2 1 of 4 starts of Rh(cyclo[CCHCHCHCH])* didn't stay as they were. The lowest of those bonded to a spectator, or changed or pushed off one, 0.00 eV below the given state."]}, "run_times": ["a search for a fragment's layers with the learned potential PET-MAD (86 atoms): 1,918 s on 16 vCPUs (AMD EPYC).", "anneals by molecular dynamics, and relaxations with a learned potential, and not DFT (74 atoms): 117 s on one shared H100.", "relaxations with a learned potential, and not DFT, 2 runs (74 to 84 atoms): 1 to 2 s each on one shared H100.", "rev-vdW-DF2 relaxation of a slab in our DFT code, 9 runs (74 to 84 atoms): 54 to 419 s each on 16 vCPUs (AMD EPYC, Intel Xeon).", "rev-vdW-DF2 single point on a slab in our DFT code, with a search for lower electronic states, 4 runs (74 to 84 atoms): 17 to 484 s each on 16 vCPUs (AMD EPYC, Intel Xeon).", "a search for a fragment's poses with the learned potential PET-MAD (74 atoms): 378 s on 16 vCPUs (AMD EPYC).", "a search for a fragment's poses among spectators with the learned potential PET-MAD (84 atoms): 413 s on 16 vCPUs (AMD EPYC).", "r²SCAN+rVV10 single point on a slab in our DFT code, with a search for lower electronic states, 2 runs (74 to 84 atoms): 118 to 121 s each on 16 vCPUs (AMD EPYC).", "optB88-vdW single point on a slab in our DFT code, with a search for lower electronic states, 2 runs (74 to 84 atoms): 44 to 47 s each on 16 vCPUs (AMD EPYC).", "RPBE single point on a slab in our DFT code, with a search for lower electronic states, 2 runs (74 to 84 atoms): 34 to 38 s each on 16 vCPUs (AMD EPYC).", "rev-vdW-DF2 force constants of an adsorbate by finite differences in our DFT code, 2 runs (84 atoms): 349 to 359 s each on 16 vCPUs (AMD EPYC)."]}